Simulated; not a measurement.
{"formula": "PtS2", "space_group": "P-3m1", "property": "an error bar on a formation energy", "method": {"name": "BEEF-vdW's ensemble, starting from the crystal as relaxed in r²SCAN+rVV10", "program": "VASP 6.6.1", "settings": {"compare": "elements"}, "run_in": "BEEF-vdW", "as_run": ["Energies in BEEF-vdW, by VASP. Each spread is one standard deviation over its ensemble of functionals, with the structures and densities held.", "The crystal was relaxed again in BEEF-vdW, without spin, as its ground state had no moments, and its volume grew by 16.4%."], "by_quantity": ["formation energy: BEEF-vdW, with its ensemble's spread"], "in_general": "The crystal, its elements and competing phases are relaxed in BEEF-vdW, a trained functional with an ensemble of variants (Wellendorff et al., 2012). Of our 124 nonmagnetic compounds, 65% had a measured enthalpy within one spread. BEEF-vdW's formation enthalpies were 0.18 eV per atom too shallow for insulators, 0.12 for carbides, nitrides and borides, and about right for intermetallics. The spread misses errors that all variants share, as in NiO. VASP gives the energies, their parts, forces and stresses, and ASE makes the ensemble's members from the parts. Our own scripts step the structures to their minima, take differences between phases, and work out the members' spread and shares."}, "notes": ["Energies in BEEF-vdW, by VASP. Each spread is one standard deviation over its ensemble of functionals, with the structures and densities held.", "It wasn't set against any competing phase."], "caution": "Some of these results are doubtful; see the notes after them.", "structure": {"cell": {"a": 3.552, "c": 5.127}, "sites": [["Pt", "1a", 0, 0, 0], ["S", "2d", "1/3", "2/3", 0.2391]], "relaxed_in": "r²SCAN+rVV10", "starting_structure": "a measured one from the Crystallography Open Database"}, "values": {"formation_energy_in_BEEF-vdW_in_eV_per_atom": "-0.321 (relaxed again to a c axis 14% longer than its ground state's)", "spread_of_the_formation_energy_over_BEEF-vdW's_ensemble_in_eV_per_atom": "0.072 (relaxed again to a c axis 14% longer than its ground state's)"}, "notes_on_the_results": {"notes": ["The crystal was relaxed again in BEEF-vdW, without spin, as its ground state had no moments, and its volume grew by 16.4%.", "Formation energy: −0.321 eV per atom, with a spread of 0.072, from fcc Pt (space group Fm-3m, ferromagnetic in BEEF-vdW, unlike the real metal) and orthorhombic S₈ (space group Fddd).", "In BEEF-vdW the crystal relaxed again to a c axis 14% longer than its ground state's. So a difference from a value for the ground state's structure may be partly the structure's."], "on_the_method": {"uncertainty_of_the_calculation": {"formation energy": "0.07 eV per atom"}}}, "run_times": {"this_calculation": ["VASP, BEEF-vdW single point (3 atoms, 100 k-points, light settings): 9 s on 16 vCPUs (AMD EPYC).", "The learned potential PET-OMat, finite-difference Hessian to precondition DFT's relaxation, 3 runs (3 atoms): 8 to 10 s each on 4 vCPUs (AMD EPYC), summing to 27 s.", "VASP, BEEF-vdW relaxation, 3 runs (3 atoms): from 37 s (100 k-points, 3 steps) to 1.7 min (100 k-points, 6 steps) on 16 vCPUs, summing to 3.4 min.", "VASP, BEEF-vdW single point with its error ensemble, 2 runs: 22 s (3 atoms, 375 k-points) and 28 s (1 atom, 19×19×19 k-mesh, spin-polarised) on 16 vCPUs.", "VASP, BEEF-vdW single point with its error ensemble (32 atoms, 32 k-points): 2.8 min on 32 vCPUs (AMD EPYC).", "Together these used 2.7 vCPU-hours."]}}